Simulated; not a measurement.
{"title": "Diffusion of W through Ta₂AlC, by Al vacancies", "series": ["Guests in Ta₂AlC, on the Al site", "W in conducting carbides, on a metal's site"], "method": "Plane-wave PAW DFT in our DFT code, in a neutral periodic cell of the ideal crystal, of fixed size, at 0 K, with no zero-point energy or spin–orbit coupling. The learned potential PET-OMat-S 1.0 proposed starting structures, and gives none of the values. r²SCAN relaxed them with quicker settings: a 2×2×2 k-mesh, a smearing of 0.2 eV, coarser grids, larger cores for a host's late metals, and plane waves that fade out around 390 eV. r²SCAN's energies are single points at those structures, on a 6×6×5 mesh (interpolated from a coarser one) with that cutoff at 390 eV and a search for lower electronic and magnetic states, and are extrapolated from a smearing of 0.1 eV to none. PBEsol, RPBE and optB86b-vdW gave single points on the coarse mesh, with spin only where r²SCAN has moments and with those structures stretched to each one's own lattice, and take r²SCAN's correction for the mesh. HSE06 did likewise at r²SCAN's lattice, for r²SCAN's lowest form and highest saddle alone, though a hybrid on so coarse a mesh is unreliable in a conductor. Tantalum has 13 valence electrons.", "search": "The potential found 10 forms and tried 38 paths between them. r²SCAN then made 11 relaxations, screened the saddles that could matter by single points, and made 3 climbing-image elastic bands, from bent starts. No saddle's vibrations were calculated. The search allows one vacancy, within 6.1 Å of the guest, and at most one host atom on a wrong site, so it leaves out clusters of vacancies. This is diffusion through the perfect lattice, while in a real film grain boundaries are often much faster.", "definitions": "The migration barrier is the highest saddle of the lowest path found on which the guest can travel without end, over the defect's lowest form. The pair has to travel as a whole, so the vacancy must also get round the guest, or leave it and come back. A binding energy is positive where the two attract. The activation energies are the highest saddle over the lone guest on its site, with and without the cost of making the vacancy, and hold at low temperature while few guests are paired. But where a vacancy costs less than the binding energy, most guests on these sites are paired in equilibrium, so the one with equilibrium vacancies counts from the pair, and equals the migration barrier. Clusters aren't allowed for. A guest that prefers another sort of site has to pay that difference too. A removed host atom joins its own pure element (body-centred cubic Ta; face-centred cubic Al; diamond), so energies for different sites aren't for one equilibrium. A relaxation volume is by how much the defect would swell the crystal at a fixed shape (which the bulk modulus also assumes), and directions are on the conventional cell's three axes.", "known_errors": "Against measurements, the main method's activation energies with equilibrium vacancies, taken at a pure element's chemical potential or midway between the two and not at these records' narrower limits, were 51% off on average (2.25 eV, and at worst 101% too high, for Mo in MoSi₂) for 10 cases in TiC, ZrC, NbC, NiAl, MoSi₂, TiSi₂, CoSi₂ and TiN, and 9 were too high. That misses our mark for the values. The other functionals erred alike. The cell's size and the search's limits explain a part. The rest, which wasn't tested, is probably that real samples are off stoichiometry, and diffuse by clusters of defects or along boundaries. So diffusion in a real film may be many decades faster. The barrier wasn't checked apart from the other terms. In tests, a final mesh 1.6 times as dense moved 9 barriers by 0.01 eV on average (0.4% of their size, and 0.03 eV at most), and 21 vacancies' formation energies by 0.03 eV on average (1.4% of their size, and 0.13 eV at most). Cells of twice the size moved 14 barriers by 0.09 eV on average (3.0% of their size, and 0.39 eV at most), and 12 vacancies' formation energies by 0.07 eV on average (2.3% of their size, and 0.29 eV at most). VASP in our DFT code's place moved 7 barriers by 0.01 eV on average (0.3% of their size, and 0.02 eV at most), and 4 vacancies' formation energies by 0.01 eV on average (0.3% of their size, and 0.02 eV at most). The search can miss a lower path or form. Of 53 routes that a test searched again, twice as hard and with other potentials, 4 ended with a saddle or a resting form over 0.1 eV lower, and 2 with one that much higher, by up to 23% of the barrier. Binding energies are less sure in proportion. The denser mesh moved 7 of them by 0.03 eV on average (9% of their size, and 0.06 eV at most), and the larger cells moved 10 by 0.04 eV (10%, and 0.14 eV at most).", "host": {"name": "Ta₂AlC", "structure": "layered MAX phase", "space_group": "P6_3/mmc (194)", "r²SCAN lattice constants, Å": [3.076, 3.076, 13.93], "r²SCAN bulk modulus, GPa": 205, "supercell": "128 sites, at least 12.3 Å from their images", "formation energy, eV per atom": {"r²SCAN": -0.62, "PBEsol": -0.58, "RPBE": -0.56, "optB86b-vdW": -0.57}}, "values": {"migration barrier, eV": {"r²SCAN": 1.5, "PBEsol": 1.42, "RPBE": 1.38, "optB86b-vdW": 1.39, "HSE06": 1.57}, "vacancy's formation energy, eV": {"against pure Al": {"r²SCAN": 2.94, "PBEsol": 3.01, "RPBE": 2.71, "optB86b-vdW": 2.92}}, "activation energy with equilibrium vacancies, eV": {"against pure Al": {"r²SCAN": 4.45, "PBEsol": 4.41, "RPBE": 4.09, "optB86b-vdW": 4.29}}, "binding energy of the lowest pair, eV": {"r²SCAN": -0.01, "PBEsol": 0.01, "RPBE": 0.0, "optB86b-vdW": 0.01}, "activation energy at a fixed concentration of vacancies, eV": {"r²SCAN": 1.51, "PBEsol": 1.4, "RPBE": 1.38, "optB86b-vdW": 1.37}, "r²SCAN binding energy of a pair 5.33 Å apart, eV": -0.05, "the path's highest hop that moves the guest": {"in which": "the guest moves 3.23 Å", "its top over the lowest pair, eV": {"r²SCAN": 1.5, "PBEsol": 1.42, "RPBE": 1.38, "optB86b-vdW": 1.39, "HSE06": 1.57}}, "directions": "That barrier is for travel within the (0 0 1) plane or any equivalent. No way in all three dimensions was established. A vacancy that goes further than 6.1 Å from the guest wasn't tried, and might open more directions at that barrier.", "agreement": "r²SCAN, PBEsol, RPBE and optB86b-vdW put the migration barrier from 1.38 to 1.50 eV, a spread of 8% of r²SCAN's value."}, "rates": {"about": "Each is log₁₀ of a rate in s⁻¹, as ν exp(−E/kT) with that functional's energy. ν is 1.9 THz, the frequency in a sine-shaped well of the limiting hop's r²SCAN height, length and mass. That leaves out the entropy and the number of equivalent hops, which can add two or more decades, and an error of 0.1 eV is 0.75 decades at 400 °C.", "one pair's passages over the highest saddle": {"100 °C": {"r²SCAN": -8.0, "PBEsol": -6.9, "RPBE": -6.4, "optB86b-vdW": -6.4}, "400 °C": {"r²SCAN": 1.0, "PBEsol": 1.7, "RPBE": 2.0, "optB86b-vdW": 1.9}, "800 °C": {"r²SCAN": 5.2, "PBEsol": 5.6, "RPBE": 5.8, "optB86b-vdW": 5.8}}}, "the lowest form, in r²SCAN": {"form": "The guest is on a site of Al, 0.12 Å from its centre. Empty site: Al (3.2 Å from the guest).", "guest's nearest atoms' distances, Å": {"Ta": [2.8, 2.8, 2.85, 2.85, 2.91, 2.91], "Al": [2.92, 2.95, 2.98, 3.05, 3.08]}, "guest's moment, μB": 0.0, "relaxation volume, Å³": 1.1, "atoms around the guest (x y z from it, Å)": "Ta -0.05 -1.67 -2.25; Ta -0.05 -1.67 2.25; Ta 1.48 1.00 2.22; Ta 1.48 1.00 -2.22; Ta -1.56 0.99 -2.24; Ta -1.56 0.99 2.24; Al 1.46 -2.53 0.00; Al 2.94 0.19 0.00; Al -1.56 -2.54 0.00; Al -3.05 0.12 0.00; Al -1.44 2.73 0.00"}, "the highest saddle, in r²SCAN": {"on a hop in which": "the guest moves 3.23 Å", "guest's nearest atoms' distances, Å": {"Al": [2.58, 2.84], "Ta": [2.64, 2.64, 3.01, 3.02, 3.02, 3.02]}, "guest's moment, μB": 0.0, "relaxation volume, Å³": 1.6, "atoms around the guest (x y z from it, Å)": "Al -2.23 1.30 0.00; Ta 1.12 -0.64 -2.30; Ta 1.12 -0.64 2.30; Al 2.47 -1.39 0.00; Ta -1.96 -0.59 -2.22; Ta -1.96 -0.59 2.22; Ta -0.46 2.00 -2.21; Ta -0.46 2.00 2.21"}, "path": {"about": "Energies here are r²SCAN's with the quicker settings, over form A, which is the lowest with the final ones. These hops can be repeated without end, and each round advances the guest by 2.66 Å along [2 1 0] on average.", "forms": {"A": {"energy, eV": 0.0, "form": "The guest is on a site of Al, 0.12 Å from its centre. Empty site: Al (3.2 Å from the guest)."}}, "hops": [{"from": "A", "to": "A", "in which": "the guest moves 3.23 Å", "top, eV": 1.48}, {"from": "A", "to": "A", "in which": "an atom of Al moves 2.84 Å", "top, eV": 0.6}, {"from": "A", "to": "A", "in which": "an atom of Al moves 2.8 Å", "top, eV": 0.51}]}, "run_times": ["r²SCAN relaxation of the perfect supercell, in our DFT code (128 atoms): 80 s on 16 vCPUs (AMD EPYC).", "r²SCAN single points at the full cutoff, on the fine mesh with a search for lower electronic states, and on the coarse mesh, in our DFT code, 6 runs (127 to 128 atoms): 414 to 488 s each on 32 vCPUs (AMD EPYC, Intel Xeon).", "single points in PBEsol, RPBE, optB86b-vdW, in our DFT code, 4 runs (127 to 128 atoms): 146 to 354 s each on 8 vCPUs (AMD EPYC, Intel Xeon).", "relaxations of a reference crystal or molecule in each functional, in our DFT code, 10 runs (1 to 8 atoms): 4 to 43 s each on 8 vCPUs (AMD EPYC, Intel Xeon).", "a search for forms and paths with the learned potential PET-OMat-S 1.0, which only proposes structures (127 atoms): 344 s on 8 vCPUs (AMD EPYC).", "a stretch of the search for the lowest path, which is many r²SCAN relaxations and elastic bands, in our DFT code (127 atoms): 2,106 s on 16 vCPUs (AMD EPYC).", "single points in HSE06, in our DFT code (127 atoms): 1,131 s on 32 vCPUs (Intel Xeon).", "a search for single sites' forms with the learned potential PET-OMat-S 1.0, which only proposes structures, 2 runs (127 to 128 atoms): 65 to 206 s each on 4 vCPUs (AMD EPYC).", "r²SCAN relaxations of one site, in our DFT code, 2 runs (127 to 128 atoms): 214 to 257 s each on 8 vCPUs (AMD EPYC)."]}